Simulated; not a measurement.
{"formula": "La2Au3Al5", "space_group": "Ibam", "property": "relaxed structure and formation energy", "method": {"name": "r²SCAN", "program": "our DFT code", "known_error": "On alloys and other crystals with few anions or none in our tests, it missed measured formation enthalpies by 0.05 eV per atom and volumes by 1.5% on average. Its competing phases and elements may have used any of our builds. Put on one zero, their energies agreed within 0.13 meV per atom in nine of ten, but about one magnetic run in fifty ended in another state."}, "notes": ["A learned potential took the relaxation's first steps, and DFT finished it. No distortion of lower symmetry was looked for, except any that an order of spins or orbitals brings, so the crystal may be unstable against one.", "The values with spin–orbit coupling rest on a further run, with no atom moved. All the others leave it out. In our tests on six compounds, our DFT code and VASP differed by 0.01 eV per atom on average in the coupling's effect on the formation energy.", "The hull is built from a list of measured and predicted phases of these elements, in the same method. Most of those were relaxed by a learned potential and then loosely by DFT, which in a few left the potential's cell as it was.", "In our tests the cohesive energies of 22 transition metals missed by 0.4 eV per atom on average, and a compound carries its elements' errors in proportion.", "The states at the Fermi level are averaged over about 0.1 eV.", "A label such as Au1 counts that element's sites, in the structure's order.", "The formation energy is relative to double hcp La, fcc Au and fcc Al.", "Our list of phases has no other structure of this formula, so none was compared."], "structure": {"cell": {"a": 10.764, "b": 12.318, "c": 6.259}, "sites": [["La", "8j", 0.2418, 0.3711, 0], ["Au", "4a", 0, 0, 0.25], ["Au", "8j", 0.1247, 0.628, 0], ["Al", "4b", 0.5, 0, 0.25], ["Al", "8g", 0, 0.2445, 0.25], ["Al", "8j", 0.1402, 0.1144, 0]], "relaxed_in": "r²SCAN", "before_relaxation": {"source": "a calculated one from the Open Quantum Materials Database", "space_group": "Ibam", "cell": {"a": 10.798, "b": 12.369, "c": 6.277}, "sites": [["La", "8j", 0.2397, 0.3706, 0], ["Au", "4a", 0, 0, 0.25], ["Au", "8j", 0.1226, 0.6296, 0], ["Al", "4b", 0.5, 0, 0.25], ["Al", "8g", 0, 0.2401, 0.25], ["Al", "8j", 0.1432, 0.1137, 0]]}}, "values": {"formation_energy_eV_per_atom": -0.779, "energy_above_hull_meV_per_atom": 0, "cohesive_energy_eV_per_atom": 4.39, "band_gap_eV": 0.0, "states_at_fermi_level_per_eV_per_atom": 0.44, "unenhanced_sommerfeld_coefficient_mJ_per_K2_per_mol_of_atoms": 1.04, "density_g_per_cm3": 8.03, "volume_Å3_per_atom": 20.75, "magnetic_order": "none", "formation_energy_with_spin_orbit_eV_per_atom": -0.809, "band_gap_with_spin_orbit_eV": 0.0, "states_at_fermi_level_with_spin_orbit_per_eV_per_atom": 0.42, "dimensions_of_bonding": 3, "is_polar": false, "nearest_neighbours_Å": {"Au–Al": 2.54, "La–Al": 3.25}, "neighbours": {"La": "10 Al at 3.25 to 3.49 Å and 6 Au at 3.32 to 3.56 Å", "Au1": "6 Al (4 at 2.59 and 2 at 3.01 Å), 2 Au at 3.13 Å and 4 La at 3.56 Å [distorted cuboctahedron]", "Au2": "5 Al (1 at 2.54, 2 at 2.59 and 2 at 2.60 Å) and 4 La (1 at 3.32, 2 at 3.37 and 1 at 3.41 Å)", "Al1": "4 Au at 2.60 Å, 4 Al (2 at 3.13 and 2 at 3.15 Å) and 4 La at 3.43 Å", "Al2": "3 Au (2 at 2.59 and 1 at 3.01 Å), 5 Al (2 at 2.70, 2 at 3.13 and 1 at 3.15 Å) and 4 La (2 at 3.41 and 2 at 3.49 Å) [distorted cuboctahedron]", "Al3": "3 Au (1 at 2.54 and 2 at 2.59 Å), 2 Al at 2.70 Å and 4 La (1 at 3.25, 1 at 3.35 and 2 at 3.38 Å)"}, "lowest_mixture_of_other_formulas": [{"formula": "LaAuAl3", "space_group": "I4mm", "share_of_atoms": 0.5, "formation_energy_eV_per_atom": -0.721, "structure_is_from": "the Materials Project"}, {"formula": "LaAu2Al2", "space_group": "P4/nmm", "share_of_atoms": 0.5, "formation_energy_eV_per_atom": -0.83, "structure_is_by_analogy": true}], "energy_above_that_mixture_meV_per_atom": -3}, "notes_on_the_results": {"notes": ["The relaxed crystal is itself among the listed phases, one from OQMD.", "No lower state came from starting with parallel or opposed spins."]}, "run_times": {"relaxation_and_ground_state": ["The learned potential PET-MAD, first guess at the structure, which DFT may not use (20 atoms): 13 s on 4 vCPUs (AMD EPYC).", "Our DFT code, r²SCAN single point, 2 runs (20 atoms): 16 s (96 k-points, light settings) and 23 s (24 k-points, spin-polarised) on 4 vCPUs (AMD EPYC).", "Our DFT code, r²SCAN single point, 9 runs: from 12 s (20 atoms, 96 k-points, spin-polarised, light settings) to 31 s (40 atoms, 48 k-points, spin-polarised, light settings) on 16 vCPUs (AMD EPYC), summing to 2.6 min.", "Our DFT code, r²SCAN relaxation (20 atoms, 96 k-points, 5 steps): 17 s on 16 vCPUs (AMD EPYC).", "Our DFT code, r²SCAN single point with band energies (20 atoms, 144 k-points, bands at 117 k-points): 28 s on 16 vCPUs (AMD EPYC).", "Our DFT code, r²SCAN single point with density of states (20 atoms, 45 k-points, 360-point k-mesh for the density of states): 17 s on 16 vCPUs (AMD EPYC).", "Our DFT code, r²SCAN+SOC single point with density of states (20 atoms, 45 k-points, 360-point k-mesh for the density of states): 47 s on 16 vCPUs (AMD EPYC).", "Together these used 75 vCPU-minutes."]}}